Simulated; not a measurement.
{"formula": "Ni2HfSn", "space_group": "P6_3/mmc", "property": "relaxed structure and formation energy", "method": {"name": "r²SCAN", "program": "our DFT code", "known_error": "On alloys and other crystals with few anions or none in our tests, it missed measured formation enthalpies by 0.05 eV per atom and volumes by 1.5% on average. Its competing phases and elements may have used any of our builds. Put on one zero, their energies agreed within 0.13 meV per atom in nine of ten, but about one magnetic run in fifty ended in another state."}, "notes": ["A learned potential took the relaxation's first steps, and DFT finished it. No distortion of lower symmetry was looked for, except any that an order of spins or orbitals brings, so the crystal may be unstable against one.", "The values with spin–orbit coupling rest on a further run, with no atom moved. All the others leave it out.", "The hull is built from a list of measured and predicted phases of these elements, in the same method. Most of those were relaxed by a learned potential and then loosely by DFT, which in a few left the potential's cell as it was.", "In our tests the cohesive energies of 22 transition metals missed by 0.4 eV per atom on average, and a compound carries its elements' errors in proportion.", "The states at the Fermi level are averaged over about 0.1 eV.", "The formation energy is relative to ferromagnetic fcc Ni, hcp Hf and grey Sn.", "r²SCAN puts grey tin, the reference for Sn, about 0.1 eV per atom too far below white tin, the metal (against the real difference in Mehl et al., arXiv:2010.07168). So a metal's formation energy can be about 0.1 eV too high for each Sn atom, as our fit to measured intermetallics also finds, with a wide scatter. That changes its energy above the hull only where elemental Sn is a competing phase."], "values": {"formation_energy_eV_per_atom": -0.5, "energy_above_hull_meV_per_atom": 46, "cohesive_energy_eV_per_atom": 5.23, "band_gap_eV": 0.0, "states_at_fermi_level_per_eV_per_atom": 0.71, "unenhanced_sommerfeld_coefficient_mJ_per_K2_per_mol_of_atoms": 1.66, "density_g_per_cm3": 11.05, "volume_Å3_per_atom": 15.58, "magnetic_order": "none", "formation_energy_with_spin_orbit_eV_per_atom": -0.5, "band_gap_with_spin_orbit_eV": 0.0, "states_at_fermi_level_with_spin_orbit_per_eV_per_atom": 0.7, "dimensions_of_bonding": 3, "is_polar": false, "nearest_neighbours_Å": {"Ni–Sn": 2.55, "Ni–Hf": 2.75}, "neighbours": {"Ni": "3 Sn at 2.55 Å, 4 Ni (1 at 2.55 and 3 at 2.85 Å) and 4 Hf at 2.75 Å", "Hf": "8 Ni at 2.75 Å and 6 Sn at 3.16 Å", "Sn": "6 Ni at 2.55 Å and 6 Hf at 3.16 Å"}, "lowest_mixture_of_other_formulas": [{"formula": "HfNiSn", "space_group": "F-43m", "share_of_atoms": 0.516, "formation_energy_eV_per_atom": -0.681, "structure_is_from": "the Materials Project"}, {"formula": "HfNi3", "space_group": "R-3m", "share_of_atoms": 0.312, "formation_energy_eV_per_atom": -0.498, "structure_is_from": "the Materials Project"}, {"formula": "Ni6Sn5", "space_group": "C2/c", "share_of_atoms": 0.172, "formation_energy_eV_per_atom": -0.226, "structure_is_from": "our own calculations"}], "energy_above_that_mixture_meV_per_atom": 46}, "measured": ["Measured on HfNi2Sn (Heusler, Fm-3m): Sommerfeld coefficient 1.59 mJ/(K²·mol of atoms).", "Measured on HfNi2Sn (Heusler, Fm-3m): band gap 0 eV (a metal, no gap).", "Measured on HfNi2Sn (AlCu2Mn type, Fm-3m): density 11.35 g/cm³ (powder, X-ray density).", "Measured on HfNi2Sn (Fm-3m): volume 15.19 Å³/atom (diffraction)."], "structure": {"cell": {"a": 4.228, "c": 8.051}, "sites": [["Ni", "4f", "1/3", "2/3", 0.5915], ["Hf", "2c", "1/3", "2/3", 0.25], ["Sn", "2a", 0, 0, 0]], "relaxed_in": "r²SCAN", "before_relaxation": {"source": "a calculated one from the Open Quantum Materials Database", "space_group": "P6_3/mmc", "cell": {"a": 4.261, "c": 8.066}, "sites": [["Ni", "4f", "1/3", "2/3", 0.592], ["Hf", "2c", "1/3", "2/3", 0.25], ["Sn", "2a", 0, 0, 0]]}}, "notes_on_the_results": {"notes": ["An estimate puts this formula's other structure higher. It rests on a stored DFT result in VASP's r²SCAN, shifted by a fit to the scale of our DFT code's r²SCAN. Only the shift depends on a structure that a learned potential relaxed. The nearest is in space group Fm-3m, and is estimated to lie about 25 meV per atom higher.", "The relaxed crystal is itself among the listed phases, one from OQMD.", "No lower state came from starting with parallel or opposed spins."]}, "run_times": {"relaxation_and_ground_state": ["The learned potential PET-OMat, first guess at the structure, which DFT may not use (8 atoms): 10 s on 4 vCPUs (AMD EPYC).", "Our DFT code, r²SCAN single point, 10 runs (8 atoms): from 16 s (81 k-points, spin-polarised) to 42 s (405 k-points, spin-polarised, light settings) on 4 vCPUs (Intel Xeon), summing to 4.7 min.", "Our DFT code, r²SCAN single point, 2 runs (16 atoms, 250 k-points, spin-polarised, light settings): 16 to 27 s each on 16 vCPUs.", "Our DFT code, r²SCAN relaxation (8 atoms, 405 k-points, 5 steps): 28 s on 4 vCPUs (Intel Xeon).", "Our DFT code, r²SCAN single point with band energies (8 atoms, 405 k-points, bands at 158 k-points): 34 s on 4 vCPUs (Intel Xeon).", "Our DFT code, r²SCAN single point with density of states (8 atoms, 196 k-points, 1,568-point k-mesh for the density of states): 26 s on 4 vCPUs (Intel Xeon).", "Our DFT code, r²SCAN+SOC single point with density of states (8 atoms, 196 k-points, 1,568-point k-mesh for the density of states): 33 s on 16 vCPUs (Intel Xeon).", "Together these used 46 vCPU-minutes."]}}